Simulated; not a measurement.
{"formula": "HoAu2", "space_group": "I4/mmm", "property": "relaxed structure and ground state", "method": {"name": "revPBE", "program": "our DFT code", "in_general": "The crystal is relaxed with density functional theory in our DFT code, a plane-wave PAW code, using revPBE, a GGA functional, with spin. DFT starts from a learned potential's guess (PET-MAD or PET-OMat) where that lies near the starting structure, and from the starting structure too where the guess goes far. A few collinear magnetic orders are tried wherever a moment survives, and the relaxation keeps the starting symmetry unless such an order lowers it. All this is at 0 K, for perfectly ordered crystals, without zero-point energy, spin–orbit coupling, a Hubbard U or long-range dispersion forces.", "caveats": ["Holding 4f in the core can leave false steps in formation energy against La and Lu, which keep it in the valence. We haven't measured them in revPBE. A frozen 4f shell overstates the lanthanides' contraction. In our r²SCAN tests against measured cells, insulators' volumes were typically 2% too large with Pr or Nd and 1 to 2% too small with Dy to Tm, against 0.5% too large with Y, La or Lu.", "Our PAW files hold the 4f electrons of Ho in the core, as those of a trivalent ion, so its 4f moments and levels are left out unless a method treats that shell by name."]}, "notes": ["Ho is calculated as trivalent, with its 4f electrons held in the core, so their moment and levels are left out. Its PAW file is pslibrary's, regenerated by Quantum ESPRESSO 7.5's atomic code with an added f projector that was set by agreement with VASP.", "Holding 4f in the core can leave false steps in formation energy against La and Lu, which keep it in the valence. We haven't measured them in revPBE. A frozen 4f shell overstates the lanthanides' contraction. In our r²SCAN tests against measured cells, insulators' volumes were typically 2% too large with Pr or Nd and 1 to 2% too small with Dy to Tm, against 0.5% too large with Y, La or Lu."], "structure": {"cell": {"a": 3.761, "c": 9.091}, "sites": [["Ho", "2a", 0, 0, 0], ["Au", "4e", 0, 0, 0.3357]], "relaxed_in": "revPBE", "starting_structure": "a measured one from the Crystallography Open Database", "before_relaxation": {"space_group": "I4/mmm", "cell": {"a": 3.677, "c": 8.94}, "sites": [["Ho", "2a", 0, 0, 0], ["Au", "4e", 0, 0, 0.333]]}}, "values": {"volume_Å3_per_atom": 21.43, "density_g_per_cm3": 14.43, "formation_energy_eV_per_atom": -0.876, "band_gap_eV": 0.0, "magnetic_order_without_4f_moments": "none"}, "measured": ["Measured at an unlisted temperature: a = 3.677 Å and c = 8.940 Å (Atoji, The Journal of Chemical Physics, 1972; COD 1510419). The relaxed volume is 6.4% larger. In the measured cell, the relaxed fractional coordinates put every atom within 0.03 Å of its measured place."], "notes_on_the_results": {"notes": ["Relaxed HoAu₂: space group I4/mmm, 3 atoms in the primitive cell, 21.43 Å³ per atom, 14.43 g/cm³", "Neighbours: Ho has 10 Au at 3.05 Å. Au has 5 Au (1 at 2.99 and 4 at 3.08 Å) and 5 Ho at 3.05 Å. The shortest Ho–Ho distance is 3.76 Å.", "Formation energy: −0.876 eV per atom, from hcp Ho (space group P6_3/mmc) and fcc Au (space group Fm-3m).", "Magnetism: no moments. No lower state came from starting with parallel spins. Ho's 4f moment is left out, since its 4f electrons are held in the core.", "Band gap (revPBE): none, so it is a metal. The density of states at the Fermi level, averaged over about 0.1 eV, is 0.36 per eV per atom."]}, "run_times": {"this_calculation": ["Our DFT code, revPBE single point, 4 runs (3 atoms): from 1 s (512 k-points, light settings) to 4 s (512 k-points, spin-polarised, light settings) on 4 vCPUs (AMD EPYC), summing to 9 s.", "Our DFT code, revPBE relaxation, 2 runs (3 atoms): 8 s (600 k-points, 6 steps) and 21 s (3,888 k-points, 4 steps) on 4 vCPUs (AMD EPYC).", "Our DFT code, revPBE single point with band energies (3 atoms, 864 k-points, bands at 278 k-points): 5 s on 4 vCPUs (AMD EPYC).", "Together these used 2.9 vCPU-minutes."]}}